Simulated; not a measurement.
{"what": "The passage of one Hf atom through monolayer h-BN with a single B vacancy whose 3 rim atoms are replaced by O.", "series": ["Metals through monolayer h-BN with a single B vacancy whose 3 rim atoms are replaced by O (the metal changes)", "Hf through openings in monolayer h-BN (the opening changes)"], "method": "Plane-wave PAW DFT in our DFT code, with a smooth cutoff about 540 eV, Gaussian smearing of 0.01 eV, a dipole correction and a search for lower electronic states at each minimum and top. Structures, and every value that names no other method, are from r²SCAN+rVV10 on Γ alone, at its own lattice constant. The values of HSE06+rVV10, rev-vdW-DF2, RPBE are single points at those structures, and not their own minima or saddles. HSE06's rVV10 has our DFT code's own fitted damping. RPBE has no dispersion. The periodic cell is neutral, with one guest, and the sheet free-standing, with no substrate, metal film or field. Energies are static, with no zero-point or thermal terms, and with collinear spin and no spin–orbit coupling.", "search": "The learned potential PET-MAD-S 1.6 proposed the structures: it dropped the atom on up to ten spots of each face (or of one, where they're alike) and put it at 16 random places in the sheet, all within 2.3 Å of the defect's middle, and relaxed 15 ways through, of which 1 had its minima relaxed in DFT. The minima and tops given here were then relaxed in r²SCAN+rVV10, with every atom free and the cell fixed, the tops by a climbing elastic band. The atom was also dropped into the widest channel in r²SCAN+rVV10 itself. The path is the lowest over all those hops, which may be joined through copies by symmetry. Hops that looked far lower than the highest weren't climbed. No path was tried on which the atom stays behind in place of one of the sheet's, so a lower route may exist.", "lab_check": "The barriers are unchecked, as we found no measured one for a metal's passage through a known opening. Against related measurements, mostly on supported sheets or bulk crystals, r²SCAN+rVV10 missed two of our marks. Taking a top under the free atom's energy plus 0.3 eV as passable, it gave 4 of 5 reported outcomes (3 of them inferred with DFT's help), but not the only one that was blocked, Au at bilayer silica. For K on graphene it gave a binding 46% (0.46 eV) stronger, and a height just over 7% lower, than those on graphite, against marks of 25% and 7%. It met our marks on 6 bond lengths in graphene's holes (1.2% off on average; 4 are EXAFS fits of N-doped carbon powders) and on adatoms' sites and magnetism (5 of 6 right, but not Co's site).", "known_errors": "The search can miss a lower path or minimum. A second one, with other random starts and twice the effort, moved 5 of 58 random cases' barriers by over 0.1 eV: one down by 0.4 eV (53%), and four up by 8 to 14%. Another learned potential led DFT to a barrier over 0.1 eV lower in 2 of 27 (by 4 to 5%), and to such a deeper minimum in 1 of 28 (by 7% of its binding). Cells about twice as large moved 10 barriers by 0.05 eV on average (1.5% of their mean, but 45% of the smallest), and their binding energies by up to 7%, though the cases that depend most on the k-mesh weren't among them. In 4 cases VASP, on the same structures, differed by up to 0.02 eV in the barrier (at most 8%) and up to 0.13 eV in the binding energy (29% of that one).", "definitions": "A minimum counts if the guest has pulled none of the sheet's atoms from its place and lies within 3.1 Å of the defect's axis, or else only where no other was found. A landing is the lowest such one that an atom dropped from that side relaxed into, which can lie within the sheet, or at which the proposed paths stopped at over 0.5 Å from the middle on that side, if the way from there has the same top. A barrier is the path's top over that landing, so it leaves out the energy to get away again afterwards. The binding energy is the free atom's and the empty sheet's, less that of the deepest minimum that counts, which needn't lie on the path. A height is over the sheet's middle plane, as that lies about the atom. The solid metal is hcp Hf.", "empty_sheet": {"cell": "O3B35N33", "unstrained_lattice_constant_A": 2.499, "faces_are_alike": true, "widest_straight_channel_radius_to_the_nuclei_A": 1.54, "buckling_A": 0.01, "cell_moment_muB": {"r²SCAN+rVV10": 0.0, "HSE06+rVV10": 0.0, "rev-vdW-DF2": 0.0, "RPBE": 0.0}, "highest_filled_and_lowest_empty_level_from_the_upper_vacuum_eV": {"r²SCAN+rVV10": [-6.14, -0.83], "HSE06+rVV10": [-6.69, -1.02]}, "about": "This is the lowest form that was found from starts near the plain cut. One whose atoms have hopped to other sites could be lower.", "largest_move_as_the_opening_relaxed_A": 0.1}, "free_atom_moment_muB": {"r²SCAN+rVV10": 2.0, "HSE06+rVV10": 2.0, "rev-vdW-DF2": 2.0, "RPBE": 2.0}, "outcome": "In its deepest minimum the guest has opened a bond of the sheet, and pushed one O 2.4 Å from its site. That minimum still counts, as each atom keeps at least half of its bonds.", "energies": {"barrier_from_above_eV": {"r²SCAN+rVV10": 2.12, "HSE06+rVV10": 2.19, "rev-vdW-DF2": 2.1, "RPBE": 2.25}, "binding_energy_eV": {"r²SCAN+rVV10": 2.09, "HSE06+rVV10": 1.82, "rev-vdW-DF2": 1.99, "RPBE": 1.45}, "top_over_the_free_atom_eV": {"r²SCAN+rVV10": 0.02, "HSE06+rVV10": 0.36, "rev-vdW-DF2": 0.11, "RPBE": 0.81}, "deepest_minimum_over_the_solid_metal_eV": {"r²SCAN+rVV10": 4.59}, "top_over_the_solid_metal_eV": {"r²SCAN+rVV10": 6.71}, "deepest_minimum_over_an_adatom_on_the_perfect_sheet_eV": {"r²SCAN+rVV10": -1.23, "HSE06+rVV10": -1.04, "rev-vdW-DF2": -1.22, "RPBE": -1.32}, "top_over_an_adatom_on_the_perfect_sheet_eV": {"r²SCAN+rVV10": 0.89, "HSE06+rVV10": 1.14, "rev-vdW-DF2": 0.88, "RPBE": 0.93}}, "agreement": {"barrier_from_above": "The 4 functionals span 0.15 eV (7% of r²SCAN+rVV10's value), and agree on the sign.", "binding_energy": "The 4 functionals span 0.64 eV (31% of r²SCAN+rVV10's value), and agree on the sign.", "top_over_the_free_atom": "The 4 functionals span 0.79 eV, and agree on the sign."}, "rates": {"about": "log₁₀ of the passages a second of an atom at the upper landing, by Arrhenius's law with an assumed, and not calculated, attempt frequency of 10¹³ per second. It leaves out getting away on the far side, and the atom's leaving by easier ways.", "at_100_C": {"r²SCAN+rVV10": -15.6, "HSE06+rVV10": -16.6, "rev-vdW-DF2": -15.4, "RPBE": -17.4, "spread_in_decades": 2.0}, "at_400_C": {"r²SCAN+rVV10": -2.9, "HSE06+rVV10": -3.4, "rev-vdW-DF2": -2.7, "RPBE": -3.8, "spread_in_decades": 1.1}}, "landing_from_above": {"height_A": 1.25, "nearest_neighbours_A": {"O": [1.91, 2.26, 2.38], "B": [2.27, 2.55]}, "guest_hirshfeld_moment_muB": 1.28, "guest_bader_charge_e": 1.38, "sheet_bonds_opened": ["B–O from 1.37 to 2.94 Å"], "largest_move_of_a_sheet_atom_A": 2.39, "cell_moment_muB": {"r²SCAN+rVV10": 2.0, "HSE06+rVV10": 2.0, "rev-vdW-DF2": 2.0, "RPBE": 2.0}, "highest_filled_and_lowest_empty_level_from_the_upper_vacuum_eV": {"r²SCAN+rVV10": [-2.8, -1.83], "HSE06+rVV10": [-3.07, -1.62]}}, "top_of_the_path": {"height_A": -0.55, "nearest_neighbours_A": {"O": [2.03, 2.06, 2.25], "B": [2.12, 2.54, 2.58], "N": [2.52]}, "guest_hirshfeld_moment_muB": 1.1, "guest_bader_charge_e": 1.57, "sheet_bonds_opened": ["B–O from 1.37 to 2.76 Å"], "largest_move_of_a_sheet_atom_A": 1.29, "cell_moment_muB": {"r²SCAN+rVV10": 2.0, "HSE06+rVV10": 2.0, "rev-vdW-DF2": 2.0, "RPBE": 2.0}, "highest_filled_and_lowest_empty_level_from_the_upper_vacuum_eV": {"r²SCAN+rVV10": [-2.64, -1.73], "HSE06+rVV10": [-2.88, -1.64]}, "energy_of_bending_the_sheet_alone_eV": 7.54}, "path": {"about": "From above to below, in r²SCAN+rVV10. Energies count from the landing from above, and the images' include the smearing's entropy.", "steps": [{"minimum_eV": 0.0, "height_A": 1.25, "nearest_neighbours_A": {"O": [1.91, 2.26, 2.38], "B": [2.27, 2.55]}}, {"hop": "a copy of another by symmetry", "top_eV": 2.12, "images_height_A": [1.25, 0.74, 0.49, -0.55, -1.31, -1.61, -1.56, -1.61], "images_eV": [0.06, 0.25, 0.31, 2.12, 1.31, 0.84, 0.78, 0.8], "images_cell_moment_muB": [0.0, 0.0, 0.0, 2.0, 2.0, 0.0, 0.0, 0.0]}, {"minimum_eV": 0.8, "height_A": -1.61, "nearest_neighbours_A": {"O": [2.22, 2.35, 2.35], "B": [2.52, 2.52]}}, {"hop": "climbed", "top_eV": 1.82, "images_height_A": [-1.61, -1.57, -1.69, -1.69, -1.36, -1.25], "images_eV": [0.8, 0.78, 0.89, 1.82, 0.28, 0.06], "images_cell_moment_muB": [0.0, 0.0, 0.0, 0.0, 0.0, 0.0]}, {"minimum_eV": 0.0, "height_A": -1.25, "nearest_neighbours_A": {"O": [1.91, 2.26, 2.38], "B": [2.27, 2.55]}}], "crosses_this_far_from_the_axis_A": 0.7}, "structures": {"about": "Cartesian positions in Å, from r²SCAN+rVV10, of the guest and of 24 of the sheet's atoms about its way.", "cell": [[14.996, 0.0, 0.0], [-7.498, 12.987, 0.0], [0.0, 0.0, 14.0]], "empty": ["O 1.34 -0.77 0.00", "B -1.22 2.17 0.00", "O 0.00 1.54 0.00", "N -1.25 3.62 0.00", "B 1.27 -2.14 0.00", "N 2.51 -2.89 0.00", "B 2.49 -0.03 0.00", "N 3.76 -0.73 0.00", "B 1.22 2.17 0.00", "N 2.46 1.42 0.00", "B 0.00 4.34 0.00", "N 1.25 3.62 0.00", "B 3.76 -2.17 0.00", "B 3.72 2.15 0.00", "N -3.76 -0.73 0.00", "B -3.76 -2.17 0.00", "N -2.51 -2.89 0.00", "B -2.49 -0.03 0.00", "O -1.34 -0.77 0.00", "B -3.72 2.15 0.00", "N -2.46 1.42 0.00", "B 0.00 -4.30 0.00", "B -1.27 -2.14 0.00", "N 0.00 -2.84 0.00"], "landing_from_above": ["Hf -0.30 -0.49 1.63", "O 1.34 -0.83 0.12", "B -1.27 2.19 0.18", "O -0.03 1.52 0.41", "N -1.24 3.60 -0.05", "B 1.30 -2.24 -0.12", "N 2.54 -2.92 -0.29", "B 2.52 -0.06 0.05", "N 3.76 -0.75 -0.10", "B 1.22 2.16 0.20", "N 2.45 1.39 0.14", "B 0.00 4.33 -0.02", "N 1.25 3.59 0.07", "B 3.78 -2.19 -0.21", "B 3.73 2.13 0.05", "N -3.77 -0.71 0.43", "B -3.72 -2.15 0.31", "N -2.46 -2.88 0.26", "B -2.65 0.13 0.86", "O -2.06 0.04 2.12", "B -3.74 2.16 -0.01", "N -2.49 1.46 0.21", "B 0.02 -4.34 -0.16", "B -1.18 -2.17 0.39", "N 0.04 -2.90 -0.08"], "top_of_the_path": ["Hf -0.42 -0.39 -0.48", "O 1.54 -0.83 -0.96", "B -1.28 2.23 0.49", "O -0.01 1.59 0.50", "N -1.26 3.64 0.33", "B 1.34 -2.26 -0.67", "N 2.55 -2.92 -0.35", "B 2.58 -0.03 -0.43", "N 3.79 -0.74 -0.23", "B 1.22 2.18 0.12", "N 2.43 1.39 -0.14", "B -0.01 4.34 0.20", "N 1.24 3.61 0.11", "B 3.79 -2.19 -0.23", "B 3.72 2.14 -0.08", "N -3.75 -0.73 0.37", "B -3.72 -2.16 0.03", "N -2.56 -2.91 -0.41", "B -2.58 0.01 0.81", "O -1.46 -0.57 1.26", "B -3.76 2.18 0.34", "N -2.51 1.48 0.56", "B 0.00 -4.30 -0.43", "B -1.40 -2.22 -0.96", "N 0.03 -2.86 -0.72"]}, "run_times": ["relaxation with r²SCAN+rVV10 in our DFT code (2 atoms): 4 s on 8 vCPUs (AMD EPYC).", "starting structures, relaxed by the learned potential PET-MAD-S 1.6 (71 atoms): 59 s on 4 vCPUs (AMD EPYC).", "r²SCAN+rVV10 relaxations in our DFT code, with searches for lower electronic states, 10 runs (71 to 72 atoms): 30 to 1,818 s each on 16 vCPUs (AMD EPYC, Intel Xeon).", "a search for resting places and paths, by the learned potential PET-MAD-S 1.6 (72 atoms): 621 s on 8 vCPUs (Intel Xeon).", "r²SCAN+rVV10 climbing elastic band in our DFT code, with a search for lower electronic states at its top, 3 runs (72 atoms): 1,345 to 1,582 s each on 16 vCPUs (AMD EPYC, Intel Xeon).", "single points in our DFT code, with searches for lower electronic states, by r²SCAN+rVV10, rev-vdW-DF2, RPBE, 4 runs (1 to 72 atoms): 58 to 1,112 s each on 16 vCPUs (AMD EPYC, Intel Xeon).", "HSE06+rVV10 single point in our DFT code, started from r²SCAN+rVV10's, with searches for lower electronic states, 2 runs (72 atoms): 556 to 596 s each on 16 vCPUs (AMD EPYC, Intel Xeon).", "single points in our DFT code, with searches for lower electronic states, by r²SCAN+rVV10 (71 atoms): 197 s on 16 vCPUs (Intel Xeon).", "HSE06+rVV10 single point in our DFT code, started from r²SCAN+rVV10's, with searches for lower electronic states, 2 runs (1 to 71 atoms): 14 to 20 s each on one H200.", "r²SCAN+rVV10 relaxation of the solid metal in our DFT code (2 atoms): 25 s on 8 vCPUs (AMD EPYC)."]}